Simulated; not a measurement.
{"series": "MoSSe (Se–Mo–S from the bottom) on MoSSe (S–Mo–Se from the bottom), parallel", "what_changes": "the vertical pressure", "about": "These values are gathered from the members' own records, and the series may have further members that aren't given here. A pair of members is compared in the methods that have both. The methods disagree on it if two put it in opposite orders, each by more than any stated margin, and it's otherwise too close to tell if one is within that margin. Signs are counted likewise. A percentage is null where the mean size is within the margin. Agreement between methods doesn't show that they're right.", "quantities": [{"quantity": "the size of the change in the potential's step between the two hollow stackings, in mV", "methods_and_checks": ["Plane-wave PAW DFT in VASP, for free-standing layers with static nuclei, each in its method's own structure. Any values in HSE06 or the RPA are instead single points on the r²SCAN+rVV10 structures. Each layer's type of structure is assumed, and it may never have been made in that form. r²SCAN+rVV10's steps are 10% off measured ones in bilayers and 20% in thicker stacks, for BN and dichalcogenides. It puts MoS₂'s above those of WS₂, MoSe₂ and WSe₂, where the one study of all four puts it lowest. Barriers, binding energies and gaps weren't checked against measurements, and the one wall's width that was is 51% too large. "], "members": [{"member": "0 GPa", "r²SCAN+rVV10": 72.1, "LDA": 100.9, "HSE06-D3(BJ)": 69.5}, {"member": "1 GPa", "r²SCAN+rVV10": 95.2, "LDA": 128.4, "HSE06-D3(BJ)": 93.2}, {"member": "2 GPa", "r²SCAN+rVV10": 116.1, "LDA": 150.7, "HSE06-D3(BJ)": 115.0}, {"member": "4 GPa", "r²SCAN+rVV10": 152.5, "LDA": 186.7, "HSE06-D3(BJ)": 152.7}, {"member": "8 GPa", "r²SCAN+rVV10": 211.2, "LDA": 239.8, "HSE06-D3(BJ)": 214.5}], "agreement": {"all methods": {"on_each_member's_sign": {"agree": 5, "disagree": 0}, "on_each_pair's_order": {"agree": 10, "disagree": 0}}, "LDA against r²SCAN+rVV10": {"on_each_member's_sign": {"agree": 5, "disagree": 0}, "on_each_pair's_order": {"agree": 10, "disagree": 0}, "mean_difference": 31.9, "mean_absolute_difference_as_percent_of_the_mean_size": 24.6, "mean_absolute_difference_in_changes_between_members_as_percent_of_their_mean_size": 5.2}, "HSE06-D3(BJ) against r²SCAN+rVV10": {"on_each_member's_sign": {"agree": 5, "disagree": 0}, "on_each_pair's_order": {"agree": 10, "disagree": 0}, "mean_difference": -0.44, "mean_absolute_difference_as_percent_of_the_mean_size": 1.4, "mean_absolute_difference_in_changes_between_members_as_percent_of_their_mean_size": 4.2}}}, {"quantity": "the barrier to sliding out of the lower hollow, in meV per cell"}, {"quantity": "the spacing in the lower hollow, in Å", "methods_and_checks": ["Plane-wave PAW DFT in VASP, for free-standing layers with static nuclei, each in its method's own structure. Any values in HSE06 or the RPA are instead single points on the r²SCAN+rVV10 structures. Each layer's type of structure is assumed, and it may never have been made in that form. r²SCAN+rVV10's steps are 10% off measured ones in bilayers and 20% in thicker stacks, for BN and dichalcogenides. It puts MoS₂'s above those of WS₂, MoSe₂ and WSe₂, where the one study of all four puts it lowest. Barriers, binding energies and gaps weren't checked against measurements, and the one wall's width that was is 51% too large. "], "members": [{"member": "0 GPa", "r²SCAN+rVV10": 3.312, "LDA": 3.105}, {"member": "1 GPa", "r²SCAN+rVV10": 3.184, "LDA": 2.989}, {"member": "2 GPa", "r²SCAN+rVV10": 3.086, "LDA": 2.903}, {"member": "4 GPa", "r²SCAN+rVV10": 2.946, "LDA": 2.783}, {"member": "8 GPa", "r²SCAN+rVV10": 2.758, "LDA": 2.622}], "agreement": {"margin": 0.005, "all methods": {"on_each_member's_sign": {"agree": 5, "disagree": 0}, "on_each_pair's_order": {"agree": 10, "disagree": 0}}, "LDA against r²SCAN+rVV10": {"on_each_member's_sign": {"agree": 5, "disagree": 0}, "on_each_pair's_order": {"agree": 10, "disagree": 0}, "mean_difference": -0.177, "mean_absolute_difference_as_percent_of_the_mean_size": 5.8, "mean_absolute_difference_in_changes_between_members_as_percent_of_their_mean_size": 12.9}}}, {"quantity": "the gap in the hollow that is lower in r²SCAN+rVV10, in eV", "methods_and_checks": ["Plane-wave PAW DFT in VASP, for free-standing layers with static nuclei, each in its method's own structure. Any values in HSE06 or the RPA are instead single points on the r²SCAN+rVV10 structures. Each layer's type of structure is assumed, and it may never have been made in that form. r²SCAN+rVV10's steps are 10% off measured ones in bilayers and 20% in thicker stacks, for BN and dichalcogenides. It puts MoS₂'s above those of WS₂, MoSe₂ and WSe₂, where the one study of all four puts it lowest. Barriers, binding energies and gaps weren't checked against measurements, and the one wall's width that was is 51% too large. "], "members": [{"member": "0 GPa", "r²SCAN+rVV10": 1.452, "LDA": 1.276, "HSE06": 1.867}, {"member": "1 GPa", "r²SCAN+rVV10": 1.39, "LDA": 1.201, "HSE06": 1.792}, {"member": "2 GPa", "r²SCAN+rVV10": 1.326, "LDA": 1.134, "HSE06": 1.721}, {"member": "4 GPa", "r²SCAN+rVV10": 1.205, "LDA": 1.021, "HSE06": 1.588}, {"member": "8 GPa", "r²SCAN+rVV10": 0.98, "LDA": 0.824, "HSE06": 1.338}], "agreement": {"margin": 0.02, "all methods": {"on_each_member's_sign": {"agree": 5, "disagree": 0}, "on_each_pair's_order": {"agree": 10, "disagree": 0}}, "LDA against r²SCAN+rVV10": {"on_each_member's_sign": {"agree": 5, "disagree": 0}, "on_each_pair's_order": {"agree": 10, "disagree": 0}, "mean_difference": -0.179, "mean_absolute_difference_as_percent_of_the_mean_size": 14.1, "mean_absolute_difference_in_changes_between_members_as_percent_of_their_mean_size": 7.5}, "HSE06 against r²SCAN+rVV10": {"on_each_member's_sign": {"agree": 5, "disagree": 0}, "on_each_pair's_order": {"agree": 10, "disagree": 0}, "mean_difference": 0.391, "mean_absolute_difference_as_percent_of_the_mean_size": 30.7, "mean_absolute_difference_in_changes_between_members_as_percent_of_their_mean_size": 11.8}}}, {"quantity": "a lone shear wall's width in the continuum model, in nm", "methods_and_checks": ["Plane-wave PAW DFT in VASP, for free-standing layers with static nuclei, each in its method's own structure. Any values in HSE06 or the RPA are instead single points on the r²SCAN+rVV10 structures. Each layer's type of structure is assumed, and it may never have been made in that form. r²SCAN+rVV10's steps are 10% off measured ones in bilayers and 20% in thicker stacks, for BN and dichalcogenides. It puts MoS₂'s above those of WS₂, MoSe₂ and WSe₂, where the one study of all four puts it lowest. Barriers, binding energies and gaps weren't checked against measurements, and the one wall's width that was is 51% too large. "], "members": [{"member": "0 GPa", "r²SCAN+rVV10": 4.34, "LDA": 3.74}, {"member": "1 GPa", "r²SCAN+rVV10": 3.63, "LDA": 3.13}, {"member": "2 GPa", "r²SCAN+rVV10": 3.2, "LDA": 2.76}, {"member": "4 GPa", "r²SCAN+rVV10": 2.66, "LDA": 2.32}, {"member": "8 GPa", "r²SCAN+rVV10": 2.1, "LDA": 1.86}]}]}